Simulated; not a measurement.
{"formula": "InGeTaS5", "space_group": "P-1", "property": "effective masses", "method": {"name": "r²SCAN without spin–orbit coupling or phonons, as the bare bands' conductivity masses, averaged over each edge's carriers at 300 K", "program": "The DFT code and BoltzTraP2 26.3.1"}, "notes": ["A carrier's mass is the harmonic mean over directions.", "The distance to the next band is the least at one k-point, among the states within 0.1 eV of the edge.", "Coordinates of k are in the reciprocal axes of the conventional cell."], "caution": "Some of these results are doubtful; see the notes after them.", "values": {"electron_mass_mₑ": 0.48, "electron_masses_by_direction_mₑ": {"at 2° from b": 0.2, "at 16° from a": 0.92, "at 4° from the normal to the ab plane": 4.5}, "electron_mass_within_layers_mₑ": 0.37, "electron_density_of_states_mass_mₑ": 0.76, "effective_density_of_conduction_states_at_300_K_per_cm3": 1.7e+19, "conduction_bottom_at": "Γ", "distance_to_the_next_conduction_band_eV": 0.83, "hole_mass_mₑ": 1.3, "hole_masses_by_direction_mₑ": {"at 10° from b": 0.86, "at 19° from a": 1.2, "at 18° from the normal to the ab plane": 2.6}, "hole_mass_within_layers_mₑ": 1.3, "hole_density_of_states_mass_mₑ": 1.7, "effective_density_of_valence_states_at_300_K_per_cm3": 5.4e+19, "valence_top_at": "near k = (0.54, 0.5, 0.37)", "distance_to_the_next_valence_band_eV": 0.44}, "structure": {"cell": {"a": 6.913, "b": 6.981, "c": 8.851, "alpha": 79.92, "beta": 73.06, "gamma": 76.56}, "sites": [["In", "2i", -0.0186, 0.4563, 0.2108], ["Ge", "2i", 0.2065, 0.9798, 0.8817], ["Ta", "2i", 0.4765, 0.7614, 0.4977], ["S", "2i", 0.1146, 0.9399, 0.1496], ["S", "2i", 0.2485, 0.0635, 0.4978], ["S", "2i", 0.2588, 0.5596, 0.4692], ["S", "2i", 0.3797, 0.2238, 0.7979], ["S", "2i", 0.3863, 0.6973, 0.7942]], "relaxed_in": "r²SCAN", "starting_structure": "a calculated one from the Open Quantum Materials Database"}, "ground_state": {"method": "r²SCAN", "program": "dft", "energy_above_hull_meV_per_atom": 97, "magnetic_order": "none"}, "notes_on_the_results": {"notes": ["HSE06 puts the valence top at zone-boundary point k = (0.5, 0.5, 0.5), so the holes' masses may differ from these.", "The gap of these bands, 0.44 eV, is well under HSE06's with spin–orbit coupling, 0.78, so a light band's mass is probably too light.", "The remaining notes are on the crystal's structure and ground state.", "The crystal's relaxation moved far from the starting structure.", "In r²SCAN, a gap as narrow as this crystal's is often half the real one, or less."], "on_the_method": {"known_error": "These bands' gap is far from HSE06's, which our tests don't cover, and a light band's mass can then be off by a factor of two or more."}}, "run_times": {"this_property": ["r²SCAN single point with band energies, 6 runs (16 atoms, 60 k-points): from 6 s (bands at 1 k-point) to 29 s (bands at 320 k-points) on 16 vCPUs (AMD EPYC), summing to 2.0 min.", "BoltzTraP2, band interpolation and Boltzmann transport (16 atoms, 3 bands, 597 irreducible k-points): 9 s on 4 vCPUs (AMD EPYC).", "Together these used 32 vCPU-minutes."]}}